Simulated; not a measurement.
{"formula": "Na2CrBr4", "space_group": "C2/m", "property": "electric field gradients and quadrupole couplings", "method": {"name": "r²SCAN+U+rVV10 (U = 1 eV on Cr)", "program": "dft", "known_error": "In our tests on 74 crystals, none a known magnet or with a U, 83 quadrupole couplings lay typically 10% from the measured ones, but small ones can be far off, and in four salts with nearly degenerate d orbitals Fe's Mössbauer splittings were mostly 1.6 to 3 times too large."}, "notes": ["The gradients are for atoms at rest. Vzz is the tensor's principal value of largest size. A coupling is the size of eQVzz/h, for the isotope's tabulated quadrupole moment Q (Stone, IAEA, INDC(NDS)-0833, 2021). A site's number counts its element's sites in the structure's order.", "The gradients are those of the magnetic state, whose order, uneven filling of the orbitals or slight distortion can give a site a gradient or an asymmetry that the structure's symmetry forbids. Where it makes a site's atoms differ, the largest is given. An NQR line leaves out the hyperfine field of that order, which would split it.", "The remaining notes are on the crystal's structure and ground state.", "In our tests on five chlorides and bromides, the gap in r²SCAN with a U was up to 1.5 eV too narrow.", "r²SCAN+U+rVV10 can choose the wrong magnetic order, or give one to a crystal that really has none."], "caution": "The crystal's structure or ground state is in some doubt; see the notes after the results.", "values": {"sites": {"Na": {"Vzz_1e21_V_per_m2": -0.39, "asymmetry": 0.05, "isotope": "23Na", "quadrupole_coupling_size_MHz": 0.977, "highest_NQR_line_MHz": 0.489}, "Cr": {"Vzz_1e21_V_per_m2": -5.86, "asymmetry": 0.13, "isotope": "53Cr", "quadrupole_coupling_size_MHz": 21.3, "highest_NQR_line_MHz": 10.7}, "Br1": {"Vzz_1e21_V_per_m2": 11.9, "asymmetry": 0.2, "Vzz_axis": "along b (towards a neighbouring Cr)", "isotope": "79Br", "quadrupole_coupling_size_MHz": 88.7, "highest_NQR_line_MHz": 44.6}, "Br2": {"Vzz_1e21_V_per_m2": 13.3, "asymmetry": 0.11, "Vzz_axis": "towards a neighbouring Cr", "isotope": "79Br", "quadrupole_coupling_size_MHz": 99.4, "highest_NQR_line_MHz": 49.8}}}, "structure": {"cell": {"a": 8.295, "b": 11.419, "c": 4.084, "beta": 90.61}, "sites": [["Na", "4e", 0.25, 0.25, 0], ["Cr", "2c", 0, 0, 0.5], ["Br", "4h", 0, 0.2268, 0.5], ["Br", "4i", 0.2304, 0, 0.9241]], "relaxed_in": "r²SCAN+U+rVV10 (U = 1 eV on Cr)", "starting_structure": "a calculated one, made by putting other elements into a structure from the Materials Project or the Crystallography Open Database and relaxing it with the learned potential PET-OMat"}, "ground_state": {"method": "r²SCAN+U+rVV10", "program": "dft", "energy_above_hull_meV_per_atom": 16, "magnetic_order": "antiferromagnetic"}, "notes_on_the_results": {"notes": ["By Löwdin's projections, Br1's p orbital along the axis of Vzz holds 1.80 electrons, and the two across it 1.92 each on average; Br2's p orbital along the axis of Vzz holds 1.78 electrons, and the two across it 1.91 each on average. These counts move charge from anions to cations, so they compare only between sites with like neighbours, and to about 0.03 electron. In our tests an imbalance of under 0.2 electron followed the gradient poorly.", "The remaining notes are on the crystal's structure and ground state.", "The electrons with a U may settle in several states, and this is the lowest that a search found in this cell."]}, "run_times": {"this_property": ["r²SCAN+U+rVV10 single point with electric field gradients (14 atoms, 5×5×5 k-mesh, spin-polarised): 27 s on 16 vCPUs (Intel Xeon).", "r²SCAN+U+rVV10 single point (14 atoms, 5×5×5 k-mesh, spin-polarised): 31 s on 16 vCPUs (Intel Xeon).", "Together these used 15 vCPU-minutes."]}}